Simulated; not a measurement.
{"formula": "LiInP2O7", "space_group": "P2_1", "property": "electric field gradients and quadrupole couplings", "method": {"name": "r²SCAN", "program": "dft", "known_error": "In our tests on 74 crystals, 83 quadrupole couplings of various elements lay typically 10% from the measured ones, and within 25% four times in five, though small ones can be far off."}, "notes": ["The gradients are for atoms at rest. Vzz is the tensor's principal value of largest size. A coupling is the size of eQVzz/h, for the isotope's tabulated quadrupole moment Q (Stone, IAEA, INDC(NDS)-0833, 2021). A site's number counts its element's sites in the structure's order.", "Spin–orbit coupling is left out, which can move the gradients at and beside In. In our tests it moved some heavy elements' by next to nothing, and Bi's in Bi₂Se₃ by over half.", "The remaining notes are on the crystal's structure and ground state.", "The gap in r²SCAN is typically 20 to 30% too narrow, by our tests."], "structure": {"cell": {"a": 4.915, "b": 8.461, "c": 7.098, "beta": 109.65}, "sites": [["Li", "2a", 0.1883, 0, 0.1676], ["In", "2a", 0.2165, 0.3579, 0.2326], ["P", "2a", 0.2012, 0.0706, 0.5776], ["P", "2a", 0.4039, 0.6771, 0.0314], ["O", "2a", 0.0682, 0.5444, 0.3697], ["O", "2a", 0.1377, 0.1524, 0.3766], ["O", "2a", 0.2101, 0.8226, 0.9934], ["O", "2a", 0.2336, 0.5234, 0.0047], ["O", "2a", 0.3658, 0.9183, 0.5802], ["O", "2a", 0.3915, 0.1751, 0.0885], ["O", "2a", 0.4051, 0.1939, 0.7365]], "relaxed_in": "r²SCAN", "starting_structure": "a calculated one from the Materials Project"}, "values": {"sites": {"Li": {"Vzz_1e21_V_per_m2": 0.142, "asymmetry": 0.75, "isotope": "7Li", "quadrupole_coupling_size_MHz": 0.137, "highest_NQR_line_MHz": 0.075}, "In": {"Vzz_1e21_V_per_m2": 2.97, "asymmetry": 0.71, "Vzz_axis": "at 73° to its shortest bond (to O)", "isotope": "115In", "quadrupole_coupling_size_MHz": 55.5, "highest_NQR_line_MHz": 8.87}, "P1": {"Vzz_1e21_V_per_m2": 5.66, "asymmetry": 0.24}, "P2": {"Vzz_1e21_V_per_m2": 5.15, "asymmetry": 0.16}, "O1": {"Vzz_1e21_V_per_m2": 9.66, "asymmetry": 0.22, "isotope": "17O", "quadrupole_coupling_size_MHz": 5.98, "highest_NQR_line_MHz": 1.78}, "O2": {"Vzz_1e21_V_per_m2": 10.4, "asymmetry": 0.4, "isotope": "17O", "quadrupole_coupling_size_MHz": 6.45, "highest_NQR_line_MHz": 1.88}, "O3": {"Vzz_1e21_V_per_m2": 9.5, "asymmetry": 0.5, "isotope": "17O", "quadrupole_coupling_size_MHz": 5.88, "highest_NQR_line_MHz": 1.69}, "O4": {"Vzz_1e21_V_per_m2": 9.5, "asymmetry": 0.47, "isotope": "17O", "quadrupole_coupling_size_MHz": 5.88, "highest_NQR_line_MHz": 1.7}, "O5": {"Vzz_1e21_V_per_m2": 9.42, "asymmetry": 0.6, "isotope": "17O", "quadrupole_coupling_size_MHz": 5.83, "highest_NQR_line_MHz": 1.65}, "O6": {"Vzz_1e21_V_per_m2": 9.7, "asymmetry": 0.32, "isotope": "17O", "quadrupole_coupling_size_MHz": 6.0, "highest_NQR_line_MHz": 1.77}, "O7": {"Vzz_1e21_V_per_m2": 13.3, "asymmetry": 0.5, "isotope": "17O", "quadrupole_coupling_size_MHz": 8.26, "highest_NQR_line_MHz": 2.37}}}, "ground_state": {"method": "r²SCAN", "program": "dft", "energy_above_hull_meV_per_atom": 0, "magnetic_order": "none"}, "notes_on_the_results": {"notes": ["By Löwdin's projections, In's p orbital along the axis of Vzz holds 0.36 electrons, and the two across it 0.37 each on average. These counts move charge from anions to cations, so they compare only between sites with like neighbours, and to about 0.03 electron. In our tests an imbalance of under 0.2 electron followed the gradient poorly."]}, "run_times": {"this_property": ["r²SCAN single point with electric field gradients (22 atoms, 144 k-points): 13 s on 16 vCPUs (AMD EPYC).", "r²SCAN single point (22 atoms, 144 k-points): 20 s on 16 vCPUs (AMD EPYC).", "Together these used 8.8 vCPU-minutes."]}}